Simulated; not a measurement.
{"formula": "BaSe", "space_group": "R3m", "property": "effective masses", "method": {"name": "r²SCAN+rVV10 without spin–orbit coupling or phonons, as the bare bands' conductivity masses, averaged over each edge's carriers at 300 K", "program": "The DFT code and BoltzTraP2 26.3.1", "known_error": "In our tests against HSE06 with spin–orbit coupling, r²SCAN's mean masses were 8% off for the electrons of 12 semiconductors and 13% off for the holes of nine, which were mostly too light."}, "notes": ["A carrier's mass is the harmonic mean over directions.", "The distance to the next band is the least at one k-point, among the states within 0.1 eV of the edge.", "Coordinates of k are in the reciprocal axes of the conventional cell.", "The remaining notes are on the crystal's structure and ground state.", "The gap in r²SCAN+rVV10 is typically 20 to 30% too narrow, by our tests."], "structure": {"cell": {"a": 4.562, "c": 23.98}, "sites": [["Ba", "3a", 0, 0, 0], ["Ba", "3a", 0, 0, 0.1688], ["Se", "3a", 0, 0, 0.4167], ["Se", "3a", 0, 0, 0.5852]], "relaxed_in": "r²SCAN+rVV10", "starting_structure": "a calculated one from the Alexandria database"}, "values": {"electron_mass_mₑ": 0.55, "electron_masses_by_direction_mₑ": {"in the ab plane": 0.53, "along c": 0.6}, "electron_density_of_states_mass_mₑ": 1.3, "effective_density_of_conduction_states_at_300_K_per_cm3": 3.6e+19, "conduction_bottom_at": "zone-boundary point k = (0, 0.5, 1)", "distance_to_the_next_conduction_band_eV": 1.78, "hole_mass_mₑ": 0.63, "hole_masses_by_direction_mₑ": {"in the ab plane": 1.5, "along c": 0.29}, "hole_density_of_states_mass_mₑ": 0.79, "effective_density_of_valence_states_at_300_K_per_cm3": 1.8e+19, "valence_top_at": "Γ", "distance_to_the_next_valence_band_eV": 0.27}, "ground_state": {"method": "r²SCAN+rVV10", "program": "dft", "energy_above_hull_meV_per_atom": 80, "magnetic_order": "none"}, "notes_on_the_results": {"notes": ["The remaining notes are on the crystal's structure and ground state.", "The crystal lies 80 meV per atom above another structure of this formula, a measured one (COD 9008601) in space group Fm-3m."]}, "run_times": {"this_property": ["r²SCAN+rVV10 single point with band energies, 4 runs (4 atoms, 64 k-points): from 6 s (bands at 48 k-points) to 23 s (bands at 253 k-points) on 4 vCPUs (AMD EPYC), summing to 52 s.", "r²SCAN+rVV10 single point with band energies, 2 runs (4 atoms, 64 k-points, bands at 320 k-points): 9 to 10 s each on 16 vCPUs (AMD EPYC).", "BoltzTraP2, band interpolation and Boltzmann transport (4 atoms, 4 bands, 533 irreducible k-points): 18 s on 4 vCPUs (AMD EPYC).", "Together these used 9.7 vCPU-minutes."]}}